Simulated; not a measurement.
{"formula": "BeSnAsP", "space_group": "I2_12_12_1", "property": "point defect", "of": {"defect": "P vacancy"}, "method": {"name": "DD-RSH-CAM supercell at one k-point, with the atoms held where r²SCAN left them after a search in PBEsol, and corrected for its size", "program": "VASP 6.6.1, with our DFT code for the band gap and the permittivities, and pydefect 0.10.1 for the correction", "known_error": "Seven anion vacancies' levels were 0.2 eV from measured ones on average."}, "notes": ["Charges from +3 to −1 were calculated, in a supercell of 48 atoms whose images lie 10.3 Å apart. There, at one mean-value k-point, away from Γ, VASP relaxed twelve defect structures with PBEsol, and then, with r²SCAN, the best at each charge that the defect held. A relaxation stops, often at its first step in the second functional, once it is predicted to gain under 4 meV more in the first or 8 meV in the second, and that gain is counted. One that runs out of steps may have up to 50 meV left. The size correction (after Kumagai and Oba) uses a static permittivity of 12.4 to 12.6 by axis."], "values": {"host_band_gap_eV": 1.4, "stable_charges": [1, 0, -1], "transition_levels": [{"charges": "+1/0", "above_valence_band_eV": 0.58, "below_conduction_band_eV": 0.82}, {"charges": "0/-1", "above_valence_band_eV": 0.9, "below_conduction_band_eV": 0.51}]}, "structure": {"cell": {"a": 5.509, "b": 5.508, "c": 11.087}, "sites": [["Be", "4c", 0, 0.25, 0.1321], ["Sn", "4c", 0, 0.25, 0.6268], ["As", "4b", 0.25, 0.443, 0], ["P", "4a", 0.2026, 0, 0.25]], "relaxed_in": "r²SCAN", "starting_structure": "a calculated one from the Open Quantum Materials Database"}, "ground_state": {"method": "r²SCAN", "program": "our DFT code", "energy_above_hull_meV_per_atom": 8, "magnetic_order": "none"}, "notes_on_the_results": {"notes": ["VASP then ran DD-RSH-CAM on three of the defect's structures and on the perfect cell, with the atoms held. Those are the states that were stable in r²SCAN or might become so, and the hybrid hasn't tested any other charge. The valence-band top is the perfect cell's highest level, moved by r²SCAN's step from its k-point to the true top, and the gap of 1.4 eV is DD-RSH-CAM's by our DFT code. These values leave out spin–orbit coupling, which narrows the ground state's gap by 0.04 eV. DD-RSH-CAM's share of exact exchange falls from 100% at short range to 9% at long range, which is the inverse of the crystal's electronic permittivity, and is half way between at 0.4 Å.", "As the Fermi level rises through the gap, the defect's charge goes from +1 to 0, then −1. (+1/0) lies 0.58 eV above the valence-band top and 0.82 eV below the conduction-band bottom. (0/−1) lies 0.90 eV above the valence-band top and 0.51 eV below the conduction-band bottom.", "Counting from the valence-band top, the study from r²SCAN's energies, in HSE06's gap of 1.4 eV, has (+1/0) at 0.48 eV; (0/−1) at 0.85 eV. That puts (+1/0) 0.90 eV and (0/−1) 0.52 eV below HSE06's conduction-band bottom.", "At a charge of +1, its 2 nearest Be (at first 2.20 Å away) move about 0.5 Å outwards, and its 2 nearest Sn (at first 2.54 Å away) move about 0.25 Å inwards. At a charge of 0, with one unpaired electron and 71% of the atoms' spin on two Sn and two As, its 2 nearest Be (at first 2.20 Å away) move about 0.45 Å outwards, and its 2 nearest Sn (at first 2.54 Å away) move about 0.3 Å inwards. At a charge of −1, its 2 nearest Be (at first 2.20 Å away) move about 0.35 Å outwards, and its 2 nearest Sn (at first 2.54 Å away) move about 0.4 Å inwards.", "The remaining notes are on the crystal's structure and ground state.", "At its size, the gap in r²SCAN is typically 20 to 40% too narrow, by our tests, and can be under half the real one."]}, "run_times": {"this_property": ["Our DFT code, r²SCAN DFPT permittivity and Born charges with their ground state (8 atoms, 128 k-points, 432-point k-mesh for the density and further k-points of its own for the field's response): 2.7 min on 16 vCPUs (AMD EPYC).", "Our DFT code, RPA@r²SCAN dielectric matrix at one q-point with its ground state (8 atoms, 4 k-points, 702 empty bands, 150 eV screening cutoff): 13 s on 16 vCPUs (AMD EPYC).", "Our DFT code, DD-RSH-CAM single point (8 atoms, 5×5×5 k-mesh): 58 s on 16 vCPUs (AMD EPYC).", "Our DFT code, DD-RSH-CAM's screened stand-in single point with band energies (8 atoms, 5×5×5 k-mesh, bands at 4 k-points): 1.8 min on 16 vCPUs (AMD EPYC).", "Our DFT code, r²SCAN single point (8 atoms, 48 k-points): 8 s on 4 vCPUs (AMD EPYC).", "Our DFT code, HSE06 single point with band energies (8 atoms, 5×5×5 k-mesh, bands at 4 k-points): 99 s on 16 vCPUs (AMD EPYC).", "Our DFT code, r²SCAN single point with band energies (8 atoms, 128 k-points, bands at 4 k-points): 10 s on 4 vCPUs (AMD EPYC).", "Our DFT code, r²SCAN DFPT Γ-point phonons, permittivity and Born charges with their ground state (8 atoms, 128 k-points, 432-point k-mesh for the density and further k-points of its own for the field's response): 3.2 min on 16 vCPUs (AMD EPYC).", "pydefect, finite-size charge corrections, 13 runs: 2 to 3 s each on 4 vCPUs (AMD EPYC), summing to 29 s.", "Its runs, timed or not, include those on the perfect crystal, and the semilocal search for the defect's structures."]}}